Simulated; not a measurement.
{"formula": "Cs2CuBrCl3", "space_group": "I4mm", "property": "relaxed structure and formation energy", "method": {"name": "r²SCAN+rVV10", "program": "dft"}, "notes": ["A learned potential took the relaxation's first steps, and DFT finished it. No distortion of lower symmetry was looked for, except any that an order of spins or orbitals brings, so the crystal may be unstable against one.", "The hull is built from a list of measured and predicted phases of these elements, in the same method. Most of those were relaxed by a learned potential and then loosely by DFT, which in a few left the potential's cell as it was.", "In our tests the cohesive energies of 22 transition metals missed by 0.4 eV per atom on average, and a compound carries its elements' errors in proportion.", "The states at the Fermi level are averaged over about 0.1 eV.", "A label such as Cs1 counts that element's sites, in the structure's order.", "The formation energy is relative to bcc Cs, fcc Cu, solid Br₂ and Cl₂ molecules.", "Our list of phases has no other structure of this formula, so none was compared.", "The relaxed crystal is itself among the listed phases, one from the Materials Project.", "Without a U, r²SCAN+rVV10 can turn an insulating oxide or halide with moments into a metal.", "r²SCAN+rVV10 can give a metal moments that are too large, or that the real one lacks, and can choose the wrong order."], "caution": "Some of these results are doubtful; see the notes after them.", "structure": {"cell": {"a": 5.077, "c": 16.565}, "sites": [["Cs", "2a", 0, 0, 0], ["Cs", "2a", 0, 0, 0.2806], ["Cu", "2a", 0, 0, 0.6358], ["Br", "2a", 0, 0, 0.7856], ["Cl", "2a", 0, 0, 0.496], ["Cl", "4b", 0, 0.5, 0.1382]], "relaxed_in": "r²SCAN+rVV10", "before_relaxation": {"source": "a calculated one from the Materials Project", "space_group": "I4mm", "cell": {"a": 5.144, "c": 17.009}, "sites": [["Cs", "2a", 0, 0, 0], ["Cs", "2a", 0, 0, 0.2726], ["Cu", "2a", 0, 0, 0.6323], ["Br", "2a", 0, 0, 0.7807], ["Cl", "2a", 0, 0, 0.4948], ["Cl", "4b", 0, 0.5, 0.1347]]}}, "values": {"formation_energy_eV_per_atom": -1.621, "energy_above_hull_meV_per_atom": 25, "cohesive_energy_eV_per_atom": 3.21, "band_gap_eV": 0.0, "states_at_fermi_level_per_eV_per_atom": 0.12, "unenhanced_sommerfeld_coefficient_mJ_per_K2_per_mol_of_atoms": 0.28, "density_g_per_cm3": 4.01, "volume_Å3_per_atom": 30.5, "magnetic_order": "ferromagnetic", "kind_of_order_is_decided_in_this_method": false, "net_moment_μB_per_formula_unit": 1.0, "dimensions_of_bonding": 3, "is_polar": true, "nearest_neighbours_Å": {"Cu–Cl": 2.32, "Cu–Br": 2.48, "Cs–Cl": 3.42}, "neighbours": {"Cs1": "8 Cl (4 at 3.42 and 4 at 3.59 Å) and 1 Br at 3.55 Å", "Cs2": "5 Cl (4 at 3.46 and 1 at 3.57 Å) and 4 Br at 3.59 Å", "Cu": "5 Cl (1 at 2.32 and 4 at 2.54 Å) and 1 Br at 2.48 Å [CuCl₅Br octahedron]", "Br": "1 Cu at 2.48 Å and 5 Cs (1 at 3.55 and 4 at 3.59 Å)", "Cl1": "1 Cu at 2.32 Å and 5 Cs (1 at 3.57 and 4 at 3.59 Å)", "Cl2": "2 Cu at 2.54 Å (178° apart) and 4 Cs (2 at 3.42 and 2 at 3.46 Å)"}, "lowest_mixture_of_other_formulas": [{"formula": "Cs2CuCl4", "space_group": "Cmce", "share_of_atoms": 0.667, "formation_energy_eV_per_atom": -1.732, "structure_is_by_analogy": true}, {"formula": "CsCuBr2Cl", "space_group": "I4/mmm", "share_of_atoms": 0.238, "formation_energy_eV_per_atom": -1.239, "structure_is_from": "OQMD"}, {"formula": "CsBr", "space_group": "Pm-3m", "share_of_atoms": 0.095, "formation_energy_eV_per_atom": -2.06, "structure_is_from": "the Materials Project"}], "energy_above_that_mixture_meV_per_atom": 25}, "notes_on_the_results": {"notes": ["Through its 1 Br and 5 Cl, Cu shares corners with 4 Cu (Cu–Cl–Cu 178°). That count leaves out Cs.", "The Cs₂CuCl₄ in the mixture lies 13 meV per atom below a measured form, which is in space group Pnma (COD 4124510).", "The magnetic order is undecided, since the lowest states are too close to rank with confidence.", "The Cu ions lie on a symmetry axis and, by a rough count from the net moment, may have their d level partly filled, and no run started from a Jahn–Teller distortion that alternates from ion to ion. So r²SCAN+rVV10 could have missed a gap that needs such a distortion, or an order of the orbitals or charges.", "Its electrons could fill whole bands, but these overlap the next by at least 1.23 eV."], "on_the_method": {"known_error": "On compounds with a large volume per atom in our tests, it missed measured formation enthalpies by 0.06 eV per atom and volumes by 1.7% on average. Its competing phases and elements may have used any of our builds. Put on one zero, their energies agreed within 0.13 meV per atom in nine of ten, but about one magnetic run in fifty ended in another state."}}, "run_times": {"relaxation_and_ground_state": ["r²SCAN+rVV10 single point, 7 runs: from 8 s (7 atoms, 147 k-points, light settings) to 23 s (14 atoms, 64 k-points, spin-polarised, light settings) on 4 vCPUs (Intel Xeon), summing to 1.9 min.", "r²SCAN+rVV10 single point, 7 runs (spin-polarised): from 8 s (14 atoms, 64 k-points, light settings) to 83 s (28 atoms, 128 k-points, light settings) on 16 vCPUs (Intel Xeon), summing to 3.0 min.", "r²SCAN+rVV10 relaxation (7 atoms, 200 k-points, spin-polarised, 5 steps): 12 s on 16 vCPUs (Intel Xeon).", "r²SCAN+rVV10 single point with band energies, 2 runs (7 atoms, 392 k-points, spin-polarised): 14 s (bands at 19 k-points) and 22 s (bands at 111 k-points) on 16 vCPUs (Intel Xeon).", "Together these used 69 vCPU-minutes."]}}